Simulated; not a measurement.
{"formula": "Y4BiTe2Se", "space_group": "P2/m", "property": "optical response and colour of a metal", "method": {"name": "r²SCAN+rVV10", "program": "dft", "known_error": "In our tests on 21 metals, its reflectance near 633 nm missed the measured one by 4 percentage points in the median, but by 19 to 28 in copper, TiN and AuAl₂, and in an earlier test by 38 in VN."}, "notes": ["The spectrum is that of independent particles, without local fields or spin–orbit coupling. The free electrons' damping isn't calculated, but taken as 0.1 eV. The transitions between bands are smeared by 0.1 eV, and their lifetimes, which would smooth peaks and dips, are left out.", "A reflectance is a flat surface's at normal incidence, and the colour is that of its mirror reflection in daylight. They and ε are means over polarisations. The film is free-standing and has that mean ε, and the sunlight is AM1.5G. The sphere is far smaller than the wavelength, and a value for a range is a mean over photon energy. The dip is the lowest clear local minimum from 390 to 750 nm, and its place is only rough.", "The lowest plasmon is taken as the first energy at which ε₁ rises through zero with an ε₂ under 2, or under 5 if that zero is sharp. The strongest peak of energy loss can lie far higher. Over 8 eV ε₁ often grazes zero, so the plasmon can be many eV wide, and another zero could have counted. Its energy hasn't been tested against measurement."], "structure": {"cell": {"a": 7.46, "b": 4.283, "c": 7.489, "beta": 109.34}, "sites": [["Y", "2m", 0.2739, 0, 0.7734], ["Y", "2n", 0.2633, 0.5, 0.2367], ["Bi", "1a", 0, 0, 0], ["Te", "1f", 0, 0.5, 0.5], ["Te", "1g", 0.5, 0, 0.5], ["Se", "1e", 0.5, 0.5, 0]], "relaxed_in": "r²SCAN+rVV10", "starting_structure": "a calculated one from the Alexandria database"}, "values": {"unscreened_plasma_energy_of_free_electrons_eV": 3.46, "least_unscreened_plasma_energy_over_polarisations_eV": 3.01, "polarisation_of_plasmon_and_onset": "in the direction in which the crystal conducts best", "lowest_plasmon_eV": 15.69, "interband_onset_eV": null, "reflectance_percent": {"450 nm": 26, "550 nm": 26, "633 nm": 27, "650 nm": 28}, "permittivity_at_633_nm": {"ε1": 1.9, "ε2": 5.5}, "dip_in_reflectance": {"wavelength_nm": 510, "reflectance_percent": 25}, "interband_ε2": {"0.5 eV": 31, "0.75 eV": 16, "1 eV": 19, "1.25 eV": 11, "1.5 eV": 6.9, "2 eV": 5.4, "3 eV": 6.1, "5 eV": 8.6}, "colour_CIELAB": {"L*": 58, "a*": 1, "b*": 0, "C*": 1}, "sunlight_absorbed_by_an_opaque_piece_percent": 56, "daylight_through_a_10_nm_film_percent": 57, "width_of_hyperbolic_range_eV": 0.0, "absorption_of_a_small_sphere_in_water_um2_per_um3": {"400 to 700 nm": 17, "700 to 1350 nm": 15}, "mean_interband_ε2_from_800_to_2500_nm": 15}, "ground_state": {"method": "r²SCAN+rVV10", "program": "dft", "energy_above_hull_meV_per_atom": 46, "magnetic_order": "none"}, "notes_on_the_results": {"notes": ["The free electrons' plasma energy is 3.46 eV (3.7 along b, 3.6 at 20° from c and 3.0 at 39° from a). The plasmon is given for light polarised in the direction in which the crystal conducts best. That polarisation's ε₁ first rises through zero at 1.69 eV, but with an ε₂ of 4.0 that is too damped to count as a plasmon. With such a loss a zero counts only if its width is under a fifth of its energy, and this one's width is 0.54 eV. The lowest zero that is sharp, or has little loss, is the plasmon at 15.69 eV.", "Up to 8 eV, the mean ε₂ of the transitions between bands has a local peak of 8.8 at 4.6 eV. For light polarised in the direction in which the crystal conducts best, the ε₂ of the transitions between bands is already over 1 at 0.3 eV, the lowest energy that is looked at, so no onset is given. A clear window, in which it stays under 1 just above the plasmon, is looked for only where the plasmon lies under 5 eV.", "At 633 nm, depending on the polarisation, the reflectance runs from 23 to 32%, a contrast of 9 points.", "Between 0.5 and 5 eV, a small sphere of it in water absorbs with its most prominent peak at 1.56 eV, where its cross-section for each volume is 27 μm² per μm³ and ε is −2.3 + 4.1i for the polarisation that absorbs most. By 5 eV that cross-section has risen further, to 43. The sphere's plasmon needs ε₁ near −3.5 and a small ε₂.", "From 0.64 eV to 1.03 eV, ε₁ is negative for one polarisation and positive for another, and that is the widest of several such stretches. But to count as hyperbolic it has to be larger in size than ε₂ in both, and no such range is 0.05 eV wide. Within that stretch it comes nearest at 0.80 eV, where ε is −28 + 13i along b and 14 + 20i perpendicular to the bc plane."]}, "run_times": {"this_property": ["r²SCAN+rVV10 single point with independent-particle optics (8 atoms, 250 k-points, 136 bands, k·p interpolation between the k-points): 51 s on 16 vCPUs (AMD EPYC)."]}}